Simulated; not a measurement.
{"formula": "ScSbTe", "space_group": "Pnma", "property": "relaxed structure and formation energy", "method": {"name": "r²SCAN+rVV10", "program": "dft", "known_error": "On compounds with a large volume per atom in our tests, it missed measured formation enthalpies by 0.06 eV per atom and volumes by 1.7% on average. Its competing phases and elements may have used any of our builds. Put on one zero, their energies agreed within 0.13 meV per atom in nine of ten, but about one magnetic run in fifty ended in another state."}, "notes": ["A learned potential took the relaxation's first steps, and DFT finished it. No distortion of lower symmetry was looked for, except any that an order of spins or orbitals brings, so the crystal may be unstable against one.", "The values with spin–orbit coupling rest on a further run, with no atom moved. All the others leave it out.", "The hull is built from a list of measured and predicted phases of these elements, in the same method. Most of those were relaxed by a learned potential and then loosely by DFT, which in a few left the potential's cell as it was.", "In our tests the cohesive energies of 22 transition metals missed by 0.4 eV per atom on average, and a compound carries its elements' errors in proportion.", "The formation energy is relative to hcp Sc (ferromagnetic in r²SCAN+rVV10, unlike the real metal; the moments lower that metal by about 40 meV per Sc atom), rhombohedral Sb and trigonal Te.", "Our list of phases has no other structure of this formula, so none was compared.", "Its two gaps alone don't show whether spin–orbit coupling has inverted the bands.", "Without spin–orbit coupling, a narrow gap in r²SCAN+rVV10 of a compound of Sb, Te, Hg or Tl can be too wide as well as too narrow."], "caution": "Some of these results are doubtful; see the notes after them.", "structure": {"cell": {"a": 7.58, "b": 4.077, "c": 9.785}, "sites": [["Sc", "4c", 0.2292, 0.25, 0.1603], ["Sb", "4c", 0.1194, 0.25, 0.4552], ["Te", "4c", 0.0698, 0.25, 0.8467]], "relaxed_in": "r²SCAN+rVV10", "before_relaxation": {"source": "a calculated one from the Alexandria database", "space_group": "Pnma", "cell": {"a": 7.62, "b": 4.103, "c": 9.84}, "sites": [["Sc", "4c", 0.2308, 0.25, 0.1599], ["Sb", "4c", 0.1211, 0.25, 0.4545], ["Te", "4c", 0.0693, 0.25, 0.8468]]}}, "values": {"formation_energy_eV_per_atom": -0.988, "energy_above_hull_meV_per_atom": 65, "cohesive_energy_eV_per_atom": 4.16, "band_gap_eV": 0.09, "gap_is_direct": false, "least_direct_gap_eV": 0.51, "density_g_per_cm3": 6.47, "volume_Å3_per_atom": 25.2, "magnetic_order": "none", "formation_energy_with_spin_orbit_eV_per_atom": -0.983, "band_gap_with_spin_orbit_eV": 0.05, "least_direct_gap_with_spin_orbit_eV": 0.46, "dimensions_of_bonding": 3, "is_polar": false, "nearest_neighbours_Å": {"Sb–Sb": 2.86, "Sc–Sb": 3.0, "Sc–Te": 3.05}, "neighbours": {"Sc": "4 Sb (1 at 3.00, 2 at 3.08 and 1 at 3.17 Å) and 5 Te (2 at 3.05, 2 at 3.13 and 1 at 3.30 Å)", "Sb": "2 Sb at 2.86 Å, 4 Sc (1 at 3.00, 2 at 3.08 and 1 at 3.17 Å) and 2 Te at 3.29 Å [4 more Te at 3.85 to 3.93 Å]", "Te": "5 Sc (2 at 3.05, 2 at 3.13 and 1 at 3.30 Å) and 2 Sb at 3.29 Å"}, "lowest_mixture_of_other_formulas": [{"formula": "Sc2Te3", "space_group": "Fddd", "share_of_atoms": 0.556, "formation_energy_eV_per_atom": -1.442, "structure_is_from": "the Materials Project"}, {"formula": "ScSb", "space_group": "Fm-3m", "share_of_atoms": 0.222, "formation_energy_eV_per_atom": -1.13, "structure_is_from": "the Materials Project"}, {"formula": "Sb", "share_of_atoms": 0.222}], "energy_above_that_mixture_meV_per_atom": 65}, "notes_on_the_results": {"notes": ["With a gap as narrow as this crystal's, r²SCAN+rVV10 can put the wrong valley lowest, as it does in Ge.", "Through its 5 Te, Sc shares edges with 6 Sc, and corners with 8 Sc (Sc–Te–Sc 111 to 142°). That count leaves out Sb.", "No moments survive from a start with parallel spins.", "The band gap is indirect, from a point near k = (0.38, 0, 0) to Γ. The least direct gap lies at the zone-boundary point k = (0.5, 0, 0.5). Here k is in the reciprocal axes of the conventional cell."]}, "run_times": {"relaxation_and_ground_state": ["The learned potential PET-MAD, first guess at the structure, which DFT may not use (12 atoms): 15 s on 4 vCPUs (AMD EPYC).", "r²SCAN+rVV10 single point, 7 runs (12 atoms): from 7 s (40 k-points, light settings) to 36 s (36 k-points, spin-polarised) on 4 vCPUs, summing to 2.1 min.", "r²SCAN+rVV10 relaxation (12 atoms, 120 k-points, 7 steps): 77 s on 4 vCPUs (Intel Xeon Platinum 8488C).", "r²SCAN+rVV10 single point with band energies, 2 runs (12 atoms, 72 k-points): 12 s (bands at 26 k-points) and 22 s (bands at 102 k-points) on 4 vCPUs (AMD EPYC 9R45).", "r²SCAN+rVV10+SOC single point with band energies, 2 runs (12 atoms, 40 k-points): 12 s (with a search for the band edges over many further k-points) and 75 s (bands at 13 k-points) on 16 vCPUs (AMD EPYC).", "Together these used 40 vCPU-minutes."]}}